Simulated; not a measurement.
{"formula": "TaAgAu", "space_group": "P4/nmm", "property": "surface energy and work function", "of": {"face": "(1 0 1)", "termination": "half a plane of Au, with TaAg at 0.93 Å beneath it as cut"}, "method": {"name": "r²SCAN on a slab", "program": "dft", "known_error": "In our r²SCAN tests, work functions were 0.2 eV too low on average and up to 0.7 (37 faces of 16 crystals), and five elements' mean surface energies within 21% of measurement; compounds' are untested."}, "notes": ["The surface stress is rough: in our test on one face of a metal, it went from 0.8 to 1.9 N/m with the mesh and the thickness.", "The cut leaves half of one plane on each side, and a face that ends in a whole plane can have very different values.", "The cut breaks 10.7 Ag–Ag (2.86 to 2.91 Å), 10.7 Ag–Au (2.95 Å), 10.7 Ta–Au (2.90 Å), 10.7 Ta–Ta (2.86 to 3.00 Å) and 5.3 Au–Au (2.86 Å) bonds per nm², for the two new faces together.", "The slab is bare and stoichiometric. A learned potential (PET-OMat) chose its cut and starting positions, from which r²SCAN relaxed it. A reconstruction may have been missed, and no other thickness was tried.", "The values leave out spin–orbit coupling."], "structure": {"origin_choice": 2, "cell": {"a": 2.862, "c": 12.776}, "sites": [["Ta", "2c", 0.25, 0.25, 0.0869], ["Ag", "2c", 0.25, 0.25, 0.4179], ["Au", "2c", 0.25, 0.25, 0.7503]], "relaxed_in": "r²SCAN", "starting_structure": "a calculated one from the Alexandria database", "slab": {"atoms": 30, "thickness_A": 14.0, "surface_cell": {"a": 2.86, "b": 13.09, "gamma": 90.0}}}, "values": {"surface_energy_J_per_m2": 1.68, "work_function_eV": 4.3, "tensile_surface_stress_averaged_over_directions_N_per_m": 1.4, "outer_atoms_move_out_from_slab_middle_A": {"Au": 0.01}}, "ground_state": {"method": "r²SCAN", "program": "dft", "energy_above_hull_meV_per_atom": 26, "magnetic_order": "none"}, "notes_on_the_results": {"notes": ["Another cut of this face gives 1.71 J/m²."]}, "run_times": {"this_property": ["The learned potential PET-OMat, first guess at the structure, which DFT may not use (6 atoms): 6 s on 4 vCPUs (AMD EPYC).", "The learned potential PET-OMat, screening and relaxations of candidate slabs, 3 runs (at most 112 atoms): from 45 s (1 face) to 3.1 min (14 faces) on 16 vCPUs (AMD EPYC), summing to 4.7 min.", "r²SCAN relaxation in a fixed cell (6 atoms, 169 k-points, cell with vacuum, 4 steps): 6 s on 4 vCPUs (AMD EPYC).", "r²SCAN relaxation in a fixed cell, 4 runs (cell with vacuum): from 33 s (30 atoms, 39 k-points, 4 steps) to 2.5 min (60 atoms, 26 k-points, 6 steps) on 16 vCPUs, summing to 4.8 min.", "r²SCAN single point, 4 runs (6 atoms): from 13 s (361 k-points, cell with vacuum) to 52 s (2,280 k-points) on 4 vCPUs (AMD EPYC), summing to 1.9 min.", "r²SCAN single point, 5 runs: from 34 s (12 atoms, 1,311 k-points) to 2.9 min (60 atoms, 57 k-points, cell with vacuum) on 16 vCPUs (AMD EPYC), summing to 5.9 min.", "Together these used 4.3 vCPU-hours.", "These runs were for 5 cuts of its faces together."]}}